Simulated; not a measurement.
{"formula": "VNi4Pd2", "space_group": "P1", "property": "relaxed structure and formation energy", "method": {"name": "r²SCAN", "program": "dft", "known_error": "On magnetic metals in our tests, it missed measured formation enthalpies by 0.08 eV per atom and volumes by 2% on average. Its competing phases and elements may have used any of our builds. Put on one zero, their energies agreed within 0.13 meV per atom in nine of ten, but about one magnetic run in fifty ended in another state."}, "notes": ["A learned potential took the relaxation's first steps, and DFT finished it. No distortion of lower symmetry was looked for, except any that an order of spins or orbitals brings, so the crystal may be unstable against one.", "The hull is built from a list of measured and predicted phases of these elements, in the same method. Most of those were relaxed by a learned potential and then loosely by DFT, which in a few left the potential's cell as it was.", "In our tests the cohesive energies of 22 transition metals missed by 0.4 eV per atom on average, and a compound carries its elements' errors in proportion.", "The states at the Fermi level are averaged over about 0.1 eV.", "A label such as V1 counts that element's sites, in the structure's order.", "The formation energy is relative to bcc V, ferromagnetic fcc Ni and fcc Pd (ferromagnetic in r²SCAN, unlike the real metal; the moments lower that metal by about 10 meV per Pd atom).", "Our list of phases has no other structure of this formula, so none was compared."], "caution": "Some of these results are doubtful; see the notes after them.", "structure": {"cell": {"a": 5.209, "b": 5.693, "c": 6.813, "alpha": 114.72, "beta": 100.65, "gamma": 103.26}, "sites": [["V", "1a", 0, 0, 0], ["V", "1a", 0.3489, 0.8638, 0.5768], ["Ni", "1a", 0.1316, 0.1113, 0.4127], ["Ni", "1a", 0.1968, 0.7069, 0.1335], ["Ni", "1a", 0.2877, 0.2672, 0.8538], ["Ni", "1a", 0.4969, 0.9906, 0.9929], ["Ni", "1a", 0.722, 0.6971, 0.1304], ["Ni", "1a", 0.7863, 0.2588, 0.863], ["Ni", "1a", 0.8816, 0.8625, 0.5759], ["Ni", "1a", 0.925, 0.4269, 0.2724], ["Pd", "1a", 0.0741, 0.5577, 0.7076], ["Pd", "1a", 0.4261, 0.4297, 0.2799], ["Pd", "1a", 0.5785, 0.5717, 0.7175], ["Pd", "1a", 0.6369, 0.108, 0.4173]], "relaxed_in": "r²SCAN", "before_relaxation": {"source": "a calculated one from the Alexandria database", "space_group": "P1", "cell": {"a": 5.277, "b": 5.736, "c": 6.883, "alpha": 114.5, "beta": 100.99, "gamma": 103.29}, "sites": [["V", "1a", 0, 0, 0], ["V", "1a", 0.344, 0.8627, 0.5704], ["Ni", "1a", 0.1322, 0.1162, 0.4107], ["Ni", "1a", 0.1965, 0.7047, 0.1294], ["Ni", "1a", 0.2873, 0.2671, 0.8497], ["Ni", "1a", 0.4966, 0.9912, 0.9884], ["Ni", "1a", 0.7246, 0.7015, 0.1291], ["Ni", "1a", 0.7853, 0.2567, 0.8571], ["Ni", "1a", 0.8812, 0.8627, 0.5732], ["Ni", "1a", 0.9254, 0.4243, 0.2698], ["Pd", "1a", 0.0722, 0.5588, 0.7052], ["Pd", "1a", 0.428, 0.4312, 0.2763], ["Pd", "1a", 0.5765, 0.572, 0.7144], ["Pd", "1a", 0.6347, 0.1078, 0.4127]]}}, "values": {"formation_energy_eV_per_atom": -0.07, "energy_above_hull_meV_per_atom": 83, "cohesive_energy_eV_per_atom": 4.57, "band_gap_eV": 0.0, "states_at_fermi_level_per_eV_per_atom": 1.01, "unenhanced_sommerfeld_coefficient_mJ_per_K2_per_mol_of_atoms": 2.38, "density_g_per_cm3": 9.77, "volume_Å3_per_atom": 12.1, "magnetic_order": "ferrimagnetic", "kind_of_order_is_decided_in_this_method": false, "net_moment_μB_per_formula_unit": 1.36, "dimensions_of_bonding": 3, "is_polar": true, "nearest_neighbours_Å": {"V–Ni": 2.41, "Ni–Ni": 2.43, "V–Pd": 2.5, "Ni–Pd": 2.51}, "neighbours": {"V1": "9 Ni at 2.41 to 2.61 Å and 3 Pd (1 at 2.56, 1 at 2.57 and 1 at 2.64 Å) [cuboctahedron]", "V2": "8 Ni at 2.42 to 2.78 Å and 4 Pd (1 at 2.50, 1 at 2.55 and 2 at 2.63 Å) [cuboctahedron]", "Ni1": "5 Ni at 2.44 to 2.69 Å, 2 V at 2.47 and 2.52 Å and 5 Pd at 2.58 to 2.73 Å [cuboctahedron]", "Ni2": "7 Ni at 2.44 to 2.75 Å, 2 V at 2.52 and 2.66 Å and 3 Pd (1 at 2.54, 1 at 2.56 and 1 at 2.58 Å) [cuboctahedron]", "Ni3 and Ni6": "2 V at 2.41 to 2.53 Å, 7 Ni at 2.43 to 2.65 Å and 3 Pd at 2.55 to 2.70 Å [cuboctahedron]", "Ni4 and Ni7": "5 Ni at 2.44 to 2.67 Å, 3 V at 2.43 to 2.78 Å and 4 Pd at 2.51 to 2.68 Å [cuboctahedron]", "Ni5": "8 Ni at 2.46 to 2.75 Å, 3 Pd (1 at 2.51, 1 at 2.54 and 1 at 2.56 Å) and 1 V at 2.54 Å [cuboctahedron]", "Ni8": "6 Ni at 2.43 to 2.69 Å, 2 V at 2.54 and 2.61 Å and 4 Pd at 2.60 to 2.71 Å [cuboctahedron]", "Pd1": "2 V at 2.55 and 2.64 Å, 7 Ni at 2.56 to 2.68 Å and 3 Pd (1 at 2.60, 1 at 2.61 and 1 at 2.66 Å) [cuboctahedron]", "Pd2": "8 Ni at 2.55 to 2.68 Å, 2 V at 2.57 and 2.63 Å and 2 Pd at 2.64 and 2.72 Å [cuboctahedron]", "Pd3": "6 Ni at 2.51 to 2.73 Å, 2 V at 2.56 and 2.63 Å and 4 Pd at 2.60 to 2.71 Å [cuboctahedron]", "Pd4": "1 V at 2.50 Å, 8 Ni at 2.51 to 2.71 Å and 3 Pd (1 at 2.66, 1 at 2.71 and 1 at 2.72 Å) [cuboctahedron]"}, "shortest_distances_of_other_pairs_Å": {"V–V": 3.6}, "lowest_mixture_of_other_formulas": [{"formula": "VNi3", "space_group": "I4/mmm", "share_of_atoms": 0.343, "formation_energy_eV_per_atom": -0.223, "structure_is_from": "the Materials Project"}, {"formula": "VPd5", "space_group": "Cmmm", "share_of_atoms": 0.343, "formation_energy_eV_per_atom": -0.224, "structure_is_from": "Alexandria"}, {"formula": "Ni", "share_of_atoms": 0.314}], "energy_above_that_mixture_meV_per_atom": 83}, "notes_on_the_results": {"notes": ["The magnetic order is undecided, since the lowest states are too close to rank with confidence. DFT often gives a metal weak moments that the real one lacks, so this one's may not be real."]}, "run_times": {"relaxation_and_ground_state": ["The learned potential PET-OMat, first guess at the structure, which DFT may not use (14 atoms): 7 s on 4 vCPUs (AMD EPYC).", "r²SCAN single point (14 atoms, 60 k-points, spin-polarised): 9.2 min on 4 vCPUs (Intel Xeon).", "r²SCAN single point, 5 runs (spin-polarised, light settings): from 5.0 min (14 atoms, 280 k-points) to 22 min (28 atoms, 144 k-points) on 32 vCPUs (Intel Xeon), summing to 49 min.", "r²SCAN single point (28 atoms, 144 k-points, spin-polarised, light settings): 11 min on 16 vCPUs (Intel Xeon).", "r²SCAN relaxation, 2 runs (spin-polarised, 5 steps): 2.5 min (14 atoms, 245 k-points) and 3.7 min (28 atoms, 140 k-points) on 16 vCPUs (Intel Xeon).", "r²SCAN single point, 48 runs: from 26 s (14 atoms, 280 k-points, light settings) to 8.1 min (28 atoms, 320 k-points, spin-polarised) on 16 vCPUs (Intel Xeon), summing to 2.6 h.", "r²SCAN single point, with its SCF unconverged, 4 runs (spin-polarised, light settings): from 12 min (14 atoms, 280 k-points) to 32 min (28 atoms, 144 k-points) on 16 vCPUs (Intel Xeon), summing to 74 min.", "r²SCAN single point with band energies, 3 runs (14 atoms, 640 k-points, spin-polarised): from 5.2 min (bands at 242 k-points) to 5.8 min (bands at 241 k-points) on 16 vCPUs (Intel Xeon), summing to 17 min.", "Together these used 97 vCPU-hours."]}}